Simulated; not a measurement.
{"formula": "Na2Te", "space_group": "Fm-3m", "property": "relaxed structure and ground state", "method": {"name": "r²SCAN-L", "program": "VASP 6.6.1", "in_general": "The crystal is relaxed with density functional theory in VASP, a plane-wave PAW code, using r²SCAN-L, a meta-GGA functional that takes the density's Laplacian in place of the orbitals' kinetic energy, with spin. DFT starts from a learned potential's guess (PET-MAD or PET-OMat) where that lies near the starting structure, and from the starting structure too where the guess goes far. A few collinear magnetic orders are tried wherever a moment survives, and the relaxation keeps the starting symmetry unless such an order lowers it. All this is at 0 K, for perfectly ordered crystals, without zero-point energy, spin–orbit coupling, a Hubbard U or long-range dispersion forces. VASP gives the energies, forces and stresses, and our own optimiser moves the atoms and the cell, with the stress corrected for the finite cutoff. With moments it converges badly in VASP at these settings. In our tests on 16 small magnets a tenth of its runs failed, and only four crystals had a result after four or more hours on 16 CPUs. Four elements that it doesn't take here converged in it to energies that seem too low by over 0.1 eV per atom, and a compound could do the same.", "caveats": ["Spin–orbit coupling, which is left out, may narrow this gap. In our tests on 257 tellurides, pooled over methods from PBE and r²SCAN to hybrids and G₀W₀, it took 0.2 eV off the gap in the median, and up to 0.6.", "In our tests this functional took one or more elements, which it isn't run on, to energies that seem too low by over 0.1 eV per atom. A compound could do the same."]}, "structure": {"cell": {"a": 7.237}, "sites": [["Na", "8c", 0.25, 0.25, 0.25], ["Te", "4a", 0, 0, 0]], "relaxed_in": "r²SCAN-L", "starting_structure": "a measured one from the Crystallography Open Database", "before_relaxation": {"space_group": "Fm-3m", "cell": {"a": 7.331}, "sites": [["Na", "8c", 0.25, 0.25, 0.25], ["Te", "4a", 0, 0, 0]]}}, "values": {"volume_Å3_per_atom": 31.58, "density_g_per_cm3": 3.04, "formation_energy_eV_per_atom": -1.087, "band_gap_eV": 2.57, "least_direct_gap_eV": 2.57, "magnetic_order": "none"}, "measured": ["Measured at an unlisted temperature: a = 7.331 Å (Klemm et al., Zeitschrift für anorganische und allgemeine Chemie 241, 281, 1939; COD 1538741). Cells that old were often given in kX units, and so may be 0.2% too short. The relaxed volume is 3.8% smaller."], "notes_on_the_results": {"notes": ["Relaxed Na₂Te: space group Fm-3m, 3 atoms in the primitive cell, 31.58 Å³ per atom, 3.04 g/cm³", "Neighbours: Na has 4 Te at 3.13 Å [NaTe₄ tetrahedron]. Te has 8 Na at 3.13 Å [TeNa₈ cube]. The shortest Na–Na distance is 3.62 Å.", "Formation energy: −1.087 eV per atom, from bcc Na (space group Im-3m) and trigonal Te (space group P3_121).", "Magnetism: no moments survive from a start with parallel spins.", "Band gap (r²SCAN-L): 2.57 eV, direct, at Γ. Spin–orbit coupling, which is left out, may narrow this gap. In our tests on 257 tellurides, pooled over methods from PBE and r²SCAN to hybrids and G₀W₀, it took 0.2 eV off the gap in the median, and up to 0.6."]}, "run_times": {"this_calculation": ["The learned potential PET-MAD, first guess at the structure, which DFT may not use (3 atoms): 10 s on 4 vCPUs (AMD EPYC).", "VASP, r²SCAN-L single point, 2 runs (3 atoms): 93 s (6×6×6 k-mesh) and 94 s (4×4×4 k-mesh, spin-polarised, light settings) on 4 vCPUs (AMD EPYC).", "The learned potential PET-OMat, finite-difference Hessian to precondition DFT's relaxation (3 atoms): 12 s on 4 vCPUs (AMD EPYC).", "VASP, r²SCAN-L relaxation (3 atoms, 4×4×4 k-mesh, 3 steps): 18 min on 4 vCPUs (AMD EPYC).", "VASP, r²SCAN-L single point with band energies (3 atoms, 5×5×5 k-mesh, bands at 31 k-points): 4.1 min on 4 vCPUs (AMD EPYC).", "Together these used 1.7 vCPU-hours."]}}